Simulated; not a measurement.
{"formula": "BAs", "space_group": "P6_3mc", "property": "lattice thermal conductivity", "of": {"temperature_K": 600}, "method": {"name": "the phonons' Boltzmann equation with three-phonon, four-phonon and isotope scattering, and wave-like tunnelling between branches, on forces from r²SCAN", "program": "The DFT code, phono3py 4.13 and FourPhonon 1.3, with our own scripts for the force constants", "known_error": "In our test of r²SCAN near 300 K on 44 crystals that are bonded in three dimensions, it lay typically 13% above single crystals' measured values and 50% above polycrystals', and one in ten was off by a factor of 2."}, "notes": ["The conductivity is a mean over directions, for the perfect lattice as it is at 0 K, whether or not that survives to this temperature.", "The force constants were fitted to the forces in 108 randomly displaced supercells, with Born charges found by perturbation theory with r²SCAN.", "The strongest bonds set the cubic forces' share, which says little of a loosely held atom.", "The carriers' medians are weighted by the heat that each mode carries, and that of the free path needn't be the product of the other two. These medians follow whichever modes still carry the heat, so more scattering can raise them.", "Branches are counted from the lowest at each wavevector.", "The phonons' mesh has 3,971 wavevectors, and a listed mode's share of the heat is that of all its equivalent wavevectors together. The modes nearest Γ also stand for the longer waves that the mesh misses, so their shares, and those of the lowest frequencies, depend on the mesh. The four-phonon rates are sampled at random, so the lifetime and share of a mode that is scattered mostly that way can be far off.", "The grains' walls are taken to scatter every phonon. The values by axis within one grain have the bulk crystal's tunnelling.", "Wavevectors q are in the reciprocal axes of the conventional cell.", "The remaining notes are on the crystal's structure and ground state.", "The gap in r²SCAN is typically 20 to 30% too narrow, by our tests."], "caution": "The crystal's structure or ground state is in some doubt; see the notes after the results.", "structure": {"cell": {"a": 3.366, "c": 5.574}, "sites": [["B", "2b", "1/3", "2/3", 0], ["As", "2b", "1/3", "2/3", 0.3742]], "relaxed_in": "r²SCAN", "starting_structure": "a calculated one from the Alexandria database"}, "values": {"conductivity_W_per_m_K": 340, "conductivity_by_axis_W_per_m_K": {"a": 360, "b": 360, "c": 290}, "isotopically_pure_conductivity_W_per_m_K": 350, "conductivity_in_100_nm_grains_W_per_m_K": 83, "conductivity_by_axis_within_one_100_nm_grain_W_per_m_K": {"a": 86, "b": 86, "c": 77}, "frequency_below_which_heat_is_carried_in_100_nm_grains_cm-1": {"50%": 191, "90%": 262}, "percent_of_heat_by_the_lowest_three_branches_in_100_nm_grains": 56, "lattice_thermal_diffusivity_mm2_per_s": 120, "isochoric_heat_capacity_MJ_per_m3_K": 2.71, "heat_carriers": {"median_free_path_nm": 310, "median_speed_km_per_s": 3.4, "median_lifetime_ps": 80, "percent_of_heat_capacity_that_carries_half_the_heat": 10}, "frequency_below_which_heat_is_carried_cm-1": {"50%": 181, "90%": 246}, "percent_of_heat_by_frequency_cm-1": {"0 to 50": 2, "50 to 100": 5, "100 to 150": 19, "150 to 200": 38, "200 to 250": 27, "250 to 300": 9}, "percent_of_heat_by_branch": {"1": 18, "2": 20, "3": 21, "4": 21, "5": 17, "6": 4, "7 to 12": 0}, "modes_that_carry_the_most_heat": [{"branch": 3, "at": "q = (2/19, 1/19, 2/11)", "equivalent_wavevectors": 24, "frequency_cm-1": 141, "speed_km_per_s": 6.4, "lifetime_ps": 110, "percent_of_heat": 0.8}, {"branch": 3, "at": "q = (2/19, 1/19, 1/11)", "equivalent_wavevectors": 24, "frequency_cm-1": 128, "speed_km_per_s": 6.7, "lifetime_ps": 89, "percent_of_heat": 0.8}, {"branch": 4, "at": "q = (2/19, 1/19, 3/11)", "equivalent_wavevectors": 24, "frequency_cm-1": 163, "speed_km_per_s": 5.8, "lifetime_ps": 100, "percent_of_heat": 0.6}, {"branch": 1, "at": "q = (1/19, 0, 0)", "equivalent_wavevectors": 6, "frequency_cm-1": 28, "speed_km_per_s": 4.7, "lifetime_ps": 450, "percent_of_heat": 0.6}, {"branch": 4, "at": "q = (3/19, 1/19, 2/11)", "equivalent_wavevectors": 24, "frequency_cm-1": 177, "speed_km_per_s": 5.8, "lifetime_ps": 92, "percent_of_heat": 0.5}, {"branch": 4, "at": "q = (1/19, 0, 3/11)", "equivalent_wavevectors": 12, "frequency_cm-1": 138, "speed_km_per_s": 7.2, "lifetime_ps": 100, "percent_of_heat": 0.5}, {"branch": 3, "at": "q = (3/19, 1/19, 1/11)", "equivalent_wavevectors": 24, "frequency_cm-1": 164, "speed_km_per_s": 5.2, "lifetime_ps": 110, "percent_of_heat": 0.5}, {"branch": 3, "at": "q = (1/19, 0, 1/11)", "equivalent_wavevectors": 12, "frequency_cm-1": 62, "speed_km_per_s": 7.5, "lifetime_ps": 80, "percent_of_heat": 0.5}], "heat_capacity_weighted_anharmonic_linewidth_percent_of_frequency": 0.12, "cubic_forces_at_classical_thermal_displacements_percent_of_harmonic": 15, "four_phonon_percent_of_heat_carrying_phonons_scattering": 44, "tunnelling_percent_of_conductivity": 0}, "ground_state": {"method": "r²SCAN", "program": "dft", "energy_above_hull_meV_per_atom": 30, "magnetic_order": "none"}, "notes_on_the_results": {"notes": ["The conductivity would be 20% lower in the relaxation-time approximation.", "No value is given without four-phonon scattering, since it came out over three times as high or unphysical, as can happen where a mode has almost no three-phonon decay on the mesh.", "By the fitted force constants, the lowest optical mode at Γ is 139 cm⁻¹, moving the atoms mostly perpendicular to c, with 90% of its kinetic energy on As and 10% on B; and the lowest mode of the waves that double the cell, at A, is 110 cm⁻¹, moving the atoms mostly perpendicular to c, with 89% of its kinetic energy on As and 11% on B.", "A separate calculation of its harmonic spectrum, by frozen waves, found no imaginary mode at its own wavevectors.", "The remaining notes are on the crystal's structure and ground state.", "Another structure of this formula, a measured one (COD 9008833) in space group F-43m, lies 12 meV per atom below the crystal."]}, "run_times": {"this_property": ["Drawing of randomly displaced supercells: 1 s on 4 vCPUs (Intel Xeon).", "r²SCAN single point, 108 runs: from 7 s (16 atoms, 3×3×3 k-mesh) to 28 s (32 atoms, 18 k-points) on 4 vCPUs (AMD EPYC), summing to 25 min.", "r²SCAN single point, 4 runs (32 atoms, 36 k-points): 14 to 23 s each on 16 vCPUs (AMD EPYC), summing to 68 s.", "r²SCAN DFPT permittivity and Born charges with their ground state (4 atoms, 320 k-points, 847-point k-mesh for the density and further k-points of its own for the field's response): 29 s on 4 vCPUs (AMD EPYC).", "phono3py and FourPhonon, phonon Boltzmann transport with three-phonon scattering and randomly sampled four-phonon processes, after a fit of force constants to given forces (4 atoms, 3,971 three-phonon q-points): 3.7 min on 16 vCPUs (Intel Xeon).", "Together these used 3.0 vCPU-hours."]}}